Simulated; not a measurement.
{"material": "Pd3Tl", "space_group": "I4/mmm (139)", "method": "Plane-wave PAW DFT in our DFT code, on a perfect, fully ordered crystal, which may really be disordered, or stable only at another pressure or temperature. The main method, r²SCAN, relaxed it at 0 K within its space group, and searched its primitive cell for a lower electronic or magnetic state. Its Fermi surface is in r²SCAN, PBEsol, LAK (the meta-GGA of Lebeda, Aschebrock and Kümmel), HSE06 and r²SCAN with spin–orbit coupling, all from that structure and any moments, with no further search. Spin–orbit coupling is left out unless it's named. The interpolated bands were cut into sheets at a row of energies, for a thermal mean at 295 K, and Chambers's formula was summed over the electrons' semiclassical orbits on them, without magnetic breakdown. Except in any section on phonons, the scattering isn't calculated. Every state is assumed to have either the same mean free path λ or the same relaxation time, whose size then cancels from the weak-field Hall coefficient. In r²SCAN, PBEsol and r²SCAN with spin–orbit coupling the sheets are the program's coarser ones, since the run with the usual ones failed. The Hall tensors for assumed scattering in r²SCAN, PBEsol and r²SCAN with spin–orbit coupling, at 295 K, and any bands' parts of them, come instead from further runs, in which our own code summed the weak-field limit of Chambers's formula over the sheets' triangles, with no orbits. Those sheets were cut at the usual accuracy, though in PBEsol and r²SCAN with spin–orbit coupling without the program's optional refinement.", "definitions": "The Hall tensor R is that of E = (R B) × J, and is negative for electrons. Its mean is a third of its trace. The Hall density is 1/|eR|, from that mean, and counts the carriers only for a single round pocket. ρλ is the resistivity times an equal path, and its mean is that of the mean conductivity. The Hall mobility is the size of the mean R over the mean resistivity, so in an anisotropic metal it mixes directions. It's left out where the anisotropy is extreme, or puts it above the mobility for every choice of axes. The ballistic conductance is per area of the named plane. x lies along a, y in the plane of a and b, and z at right angles to both.", "tests": "Our tests, as shares of a Hall tensor's largest component (or of 0.5e-10 m³/C, if that is more), for assumed scattering: in the main method, finer meshes and sheets moved about 4,000 metals' tensors at 0 K by a median 0.3%, about one in 100 by over 10%, and the worst by 56%. Our own sum over the triangles stands in for the orbits where the usual sheets failed, where ρλ differs over tenfold between directions, or where the tensors at 0 and 295 K lie very far apart. In PBEsol, VASP with BoltzTraP2 repeated 131 cells of up to 8 atoms within a median 2.5% for equal paths and 5% for equal times, though a tenth were over about 20% off, and the worst 73%. The finer settings moved the mean transverse magnetoresistance at 100 T nm by a median 0.3% of itself and up to 20%, where it's over 0.001%. HSE06's k-mesh is twice as coarse as the others', and neither it nor the phonons' meshes were tested.", "lab_check": "Our Hall coefficients missed their lab check, which was fixed beforehand for equal paths. In 15 nonmagnetic compounds at room temperature, two of them silicides and none an aluminide, the main method's differed from the measured ones by a median 59%, with one sign wrong, and 5 of 14 elements' signs were wrong too. For equal times the compounds' differed by 57%, with no sign wrong. With the phonons' own scattering they differed by 39%, with no sign wrong, in the 14 that gave a value. Most of the measurements are of films or were read off figures, and three doubtful ones were left out. Other studies of three of our worst misses, which we looked for only afterwards, differ from those used by up to tenfold and lie nearer to ours, so these figures may overstate our errors up to twofold.", "series": ["The Pd–Tl system: Hall coefficients", "Crystals in I4/mmm with 2+2+2 Pd and 2 X in the primitive cell: Hall coefficients"], "with_the_phonons'_scattering": "Its phonons weren't calculated, so its stability is unchecked too.", "Hall_coefficient_at_295_K_for_assumed_scattering_1e-10_m3_C": {"r²SCAN": {"equal_mean_free_paths": {"field along a": 21.5, "field along c": -0.255, "mean": 14.3}, "equal_relaxation_times": {"field along a": 14.9, "field along c": -3.11, "mean": 8.86}}, "PBEsol": {"equal_mean_free_paths": {"field along a": 23.4, "field along c": -5.23, "mean": 13.9}, "equal_relaxation_times": {"field along a": 17.9, "field along c": -5.88, "mean": 9.97}}, "LAK": {"equal_mean_free_paths": {"field along a": 15.9, "field along c": 2.13, "mean": 11.3}, "equal_relaxation_times": {"field along a": 9.54, "field along c": -1.63, "mean": 5.82}}, "HSE06": {"equal_mean_free_paths": {"field along a": 17.5, "field along c": 4.51, "mean": 13.2}, "equal_relaxation_times": {"field along a": 9.27, "field along c": 0.356, "mean": 6.3}}, "r²SCAN with spin–orbit coupling": {"equal_mean_free_paths": {"field along a": 20.9, "field along c": 1.17, "mean": 14.3}, "equal_relaxation_times": {"field along a": 13.5, "field along c": -0.335, "mean": 8.92}}}, "its_mean_for_equal_paths": {"sign": "All 5 methods with a value have it positive, though they share that assumption.", "range_across_methods_1e-10_m3_C": 3.0, "as_percent_of_their_mean_size": 22.0}, "from_that_mean": {"r²SCAN": {"sign": "as of holes", "Hall_density_1e22_per_cm3": 0.438, "Hall_density_per_atom": 0.0724, "Hall_mobility_for_each_nm_of_path_cm2_V_s": 3.63}, "PBEsol": {"sign": "as of holes", "Hall_density_1e22_per_cm3": 0.45, "Hall_density_per_atom": 0.0744, "Hall_mobility_for_each_nm_of_path_cm2_V_s": 3.36}, "LAK": {"sign": "as of holes", "Hall_density_1e22_per_cm3": 0.553, "Hall_density_per_atom": 0.0915, "Hall_mobility_for_each_nm_of_path_cm2_V_s": 3.17}, "HSE06": {"sign": "as of holes", "Hall_density_1e22_per_cm3": 0.474, "Hall_density_per_atom": 0.0784, "Hall_mobility_for_each_nm_of_path_cm2_V_s": 3.72}, "r²SCAN with spin–orbit coupling": {"sign": "as of holes", "Hall_density_1e22_per_cm3": 0.436, "Hall_density_per_atom": 0.0721, "Hall_mobility_for_each_nm_of_path_cm2_V_s": 3.75}}, "by_band_in_r²SCAN_for_equal_paths": {"about": "The bands near the Fermi level, upwards in energy, but for those with next to no part. Two that a screw axis sticks together on a face of the zone count as one.", "bands": [{"percent_of_the_conductivity": 0.5, "part_of_the_mean_Hall_coefficient_1e-10_m3_C": 0.251}, {"percent_of_the_conductivity": 54.5, "part_of_the_mean_Hall_coefficient_1e-10_m3_C": 23.6}, {"percent_of_the_conductivity": 44.9, "part_of_the_mean_Hall_coefficient_1e-10_m3_C": -9.41}, {"percent_of_the_conductivity": 0.1, "part_of_the_mean_Hall_coefficient_1e-10_m3_C": -0.177}]}, "magnetoresistance": {"about": "The rise of the resistivity in a field, in % and to no finer than 0.001, for equal paths. It depends only on the field times the path. A mean is over fields and currents along x, y and z. These values have no lab check.", "transverse_mean": {"r²SCAN": {"100 T nm": 3.4, "1000 T nm": 100.0}, "PBEsol": {"100 T nm": 3.4, "1000 T nm": 96.0}, "LAK": {"100 T nm": 3.5, "1000 T nm": 99.0}, "HSE06": {"100 T nm": 3.5, "1000 T nm": 92.0}, "r²SCAN with spin–orbit coupling": {"100 T nm": 3.1, "1000 T nm": 97.0}}, "longitudinal_mean": {"r²SCAN": {"100 T nm": 2.2, "1000 T nm": 61.0}, "PBEsol": {"100 T nm": 1.9, "1000 T nm": 52.0}, "LAK": {"100 T nm": 2.1, "1000 T nm": 58.0}, "HSE06": {"100 T nm": 2.2, "1000 T nm": 58.0}, "r²SCAN with spin–orbit coupling": {"100 T nm": 2.2, "1000 T nm": 65.0}}, "in_r²SCAN_at_100_T_nm": {"field along x": {"current along x": 1.9, "current along y": 2.4, "current along z": 4.3}, "field along y": {"current along x": 2.4, "current along y": 1.9, "current along z": 4.3}, "field along z": {"current along x": 3.6, "current along y": 3.6, "current along z": 2.8}}}, "Fermi_surface": {"r²SCAN": {"rho_lambda_1e-16_ohm_m2": {"along a": 37.6, "along c": 43.0, "mean": 39.3}, "mean_speed_1e5_m_s": 5.58, "ballistic_conductance_1e15_S_m2": {"(001)": 0.178, "(100)": 0.199, "(110)": 0.192, "(101)": 0.196, "(111)": 0.193}}, "PBEsol": {"rho_lambda_1e-16_ohm_m2": {"along a": 38.8, "along c": 47.1, "mean": 41.2}, "mean_speed_1e5_m_s": 4.54, "ballistic_conductance_1e15_S_m2": {"(001)": 0.164, "(100)": 0.189, "(110)": 0.184, "(101)": 0.187, "(111)": 0.186}}, "LAK": {"rho_lambda_1e-16_ohm_m2": {"along a": 35.0, "along c": 36.9, "mean": 35.6}, "mean_speed_1e5_m_s": 6.08, "ballistic_conductance_1e15_S_m2": {"(001)": 0.203, "(100)": 0.216, "(110)": 0.21, "(101)": 0.213, "(111)": 0.211}}, "HSE06": {"rho_lambda_1e-16_ohm_m2": {"along a": 34.5, "along c": 37.3, "mean": 35.4}, "mean_speed_1e5_m_s": 7.35, "ballistic_conductance_1e15_S_m2": {"(001)": 0.201, "(100)": 0.218, "(110)": 0.212, "(101)": 0.215, "(111)": 0.213}}, "r²SCAN with spin–orbit coupling": {"rho_lambda_1e-16_ohm_m2": {"along a": 36.4, "along c": 42.2, "mean": 38.1}, "mean_speed_1e5_m_s": 4.88, "ballistic_conductance_1e15_S_m2": {"(001)": 0.182, "(100)": 0.205, "(110)": 0.197, "(101)": 0.202, "(111)": 0.199}}}, "at_0_K": {"Hall_coefficient_1e-10_m3_C": {"r²SCAN": {"equal_mean_free_paths": {"field along a": 26.9, "field along c": 4.41, "mean": 19.4}, "equal_relaxation_times": {"field along a": 16.3, "field along c": -2.79, "mean": 9.96}}, "PBEsol": {"equal_mean_free_paths": {"field along a": 31.4, "field along c": -5.14, "mean": 19.2}, "equal_relaxation_times": {"field along a": 20.6, "field along c": -5.38, "mean": 11.9}}}, "largest_change_of_a_component_with_finer_meshes_and_sheets_in_r²SCAN": {"equal_mean_free_paths": {"1e-10_m3_C": 0.051, "percent_of_the_largest_component": 0.2}, "equal_relaxation_times": {"1e-10_m3_C": 0.05, "percent_of_the_largest_component": 0.3}}}, "second_code": {"method": "VASP 6.6.1's PBEsol bands on the same structure, interpolated by BoltzTraP2 and summed at 295 K by our own code. That interpolation converges slowly where bands cross, so its values on a coarser mesh are given too.", "Hall_coefficient_1e-10_m3_C_from_3450_distinct_k_points": {"equal_mean_free_paths": {"field along a": 24.8, "field along c": -4.56, "mean": 15.0}, "equal_relaxation_times": {"field along a": 16.4, "field along c": -6.13, "mean": 8.87}}, "Hall_coefficient_1e-10_m3_C_from_1530_distinct_k_points": {"equal_mean_free_paths": {"field along a": 24.5, "field along c": -4.1, "mean": 15.0}, "equal_relaxation_times": {"field along a": 15.2, "field along c": -6.66, "mean": 7.88}}, "largest_difference_from_dft's_PBEsol_as_percent_of_its_largest_component": {"equal_mean_free_paths": 5.9, "equal_relaxation_times": 8.5}}, "copper_calculated_likewise": {"Hall_coefficient_at_295_K_1e-10_m3_C": {"with_the_phonons'_scattering": {"r²SCAN": -0.399, "PBEsol": -0.389, "RPBE": -0.477}, "equal_mean_free_paths": {"r²SCAN": -0.357, "PBEsol": -0.358, "LAK": -0.35, "HSE06": -0.375}, "equal_relaxation_times": {"r²SCAN": -0.452, "PBEsol": -0.453, "LAK": -0.444, "HSE06": -0.472}}, "transverse_magnetoresistance_at_100_T_nm_percent": {"r²SCAN": 0.027, "PBEsol": 0.027, "LAK": 0.027, "HSE06": 0.028}}, "structure_in_r²SCAN": {"conventional_cell": {"lengths_A": [4.1395, 4.1395, 15.4403], "angles_deg": [90.0, 90.0, 90.0]}, "primitive_vectors_A": [[-2.0698, 2.0698, 7.7202], [2.0698, -2.0698, 7.7202], [2.0698, 2.0698, -7.7202]], "fractional_sites": [["Pd", 0.5, 0.0, 0.5], ["Pd", 0.0, 0.5, 0.5], ["Pd", 0.75, 0.25, 0.5], ["Pd", 0.25, 0.75, 0.5], ["Pd", 0.1256, 0.1256, 0.0], ["Pd", 0.8744, 0.8744, 0.0], ["Tl", 0.3746, 0.3746, 0.0], ["Tl", 0.6254, 0.6254, 0.0]]}, "run_times": ["relaxation of the crystal in our DFT code, with no result as it ran out of memory: 872 s on 32 vCPUs (AMD EPYC 9755).", "r²SCAN relaxation of the crystal, with a search for lower electronic states, in our DFT code (8 atoms): 51 s on one H100.", "r²SCAN Fermi sheets at 295 K, with their orbits in a magnetic field, in our DFT code, in which at least one calculation stopped for want of memory: 292 s on 16 vCPUs (Intel Xeon).", "r²SCAN Fermi sheets at 295 K, with their orbits in a magnetic field, in our DFT code (8 atoms): 97 s on 16 vCPUs (Intel Xeon).", "r²SCAN Fermi sheets at 0 K, with their orbits in a magnetic field, in our DFT code, 2 runs (8 atoms): 107 to 195 s each on 16 vCPUs (Intel Xeon).", "PBEsol Fermi sheets at 295 K, with their orbits in a magnetic field, in our DFT code, in which at least one calculation stopped for want of memory: 204 s on 16 vCPUs (AMD EPYC).", "PBEsol Fermi sheets at 295 K, with their orbits in a magnetic field, in our DFT code (8 atoms): 115 s on 16 vCPUs (Intel Xeon).", "PBEsol Fermi sheets at 0 K, with their orbits in a magnetic field, in our DFT code (8 atoms): 44 s on 16 vCPUs (AMD EPYC).", "LAK Fermi sheets at 295 K, with their orbits in a magnetic field, in our DFT code (8 atoms): 149 s on 16 vCPUs (AMD EPYC).", "HSE06 Fermi sheets at 295 K, with their orbits in a magnetic field, in our DFT code (8 atoms): 745 s on 16 vCPUs (Intel Xeon).", "r²SCAN with spin–orbit coupling Fermi sheets at 295 K, with their orbits in a magnetic field, in our DFT code, in which at least one calculation stopped for want of memory: 274 s on 16 vCPUs (Intel Xeon).", "r²SCAN with spin–orbit coupling Fermi sheets at 295 K, with their orbits in a magnetic field, in our DFT code (8 atoms): 388 s on 16 vCPUs (Intel Xeon).", "r²SCAN Fermi sheets at 295 K, for the sum over their triangles, in our DFT code (8 atoms): 696 s on 16 vCPUs (Intel Xeon).", "PBEsol Fermi sheets at 295 K, for the sum over their triangles, in our DFT code, in which at least one calculation stopped for want of memory: 109 s on 16 vCPUs (AMD EPYC).", "PBEsol Fermi sheets at 295 K, for the sum over their triangles, in our DFT code (8 atoms): 301 s on 32 vCPUs (Intel Xeon).", "r²SCAN with spin–orbit coupling Fermi sheets at 295 K, for the sum over their triangles, in our DFT code (8 atoms): 175 s on 16 vCPUs (AMD EPYC)."]}